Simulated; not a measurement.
{"formula": "BaSiB2Se6", "space_group": "P1", "property": "electric field gradients and quadrupole couplings", "method": {"name": "r²SCAN", "program": "dft", "known_error": "In our tests on 74 crystals, 83 quadrupole couplings of various elements lay typically 10% from the measured ones, and within 25% four times in five, though small ones can be far off."}, "notes": ["The gradients are for atoms at rest. Vzz is the tensor's principal value of largest size. A coupling is the size of eQVzz/h, for the isotope's tabulated quadrupole moment Q (Stone, IAEA, INDC(NDS)-0833, 2021). A site's number counts its element's sites in the structure's order.", "The remaining notes are on the crystal's structure and ground state.", "The gap in r²SCAN is typically 20 to 30% too narrow, by our tests."], "caution": "Some of these results are doubtful; see the notes after them.", "values": {"sites": {"Ba": {"Vzz_1e21_V_per_m2": 1.62, "asymmetry": 0.2, "isotope": "137Ba", "quadrupole_coupling_size_MHz": 9.26, "highest_NQR_line_MHz": 4.66}, "Si": {"Vzz_1e21_V_per_m2": -0.87, "asymmetry": 0.75}, "B1": {"Vzz_1e21_V_per_m2": -0.46, "asymmetry": 0.58, "Vzz_axis": "at 20° to its shortest bond (to Se)", "isotope": "11B", "quadrupole_coupling_size_MHz": 0.454, "highest_NQR_line_MHz": 0.239}, "B2": {"Vzz_1e21_V_per_m2": 0.38, "asymmetry": 0.73, "Vzz_axis": "at 84° to its shortest bond (to Se)", "isotope": "11B", "quadrupole_coupling_size_MHz": 0.375, "highest_NQR_line_MHz": 0.204}, "Se1": {"Vzz_1e21_V_per_m2": -29.6, "asymmetry": 0.75}, "Se2": {"Vzz_1e21_V_per_m2": -30.0, "asymmetry": 0.8}, "Se3": {"Vzz_1e21_V_per_m2": -27.9, "asymmetry": 0.93}, "Se4": {"Vzz_1e21_V_per_m2": -30.0, "asymmetry": 0.74}, "Se5": {"Vzz_1e21_V_per_m2": -28.7, "asymmetry": 0.97}, "Se6": {"Vzz_1e21_V_per_m2": -29.1, "asymmetry": 0.89}}}, "structure": {"cell": {"a": 6.141, "b": 6.246, "c": 6.328, "alpha": 102.12, "beta": 98.9, "gamma": 100.71}, "sites": [["Ba", "1a", 0, 0, 0], ["Si", "1a", 0.4552, 0.2033, 0.5976], ["B", "1a", 0.1884, 0.609, 0.4348], ["B", "1a", 0.6118, 0.468, 0.195], ["Se", "1a", 0.1268, 0.3177, 0.5481], ["Se", "1a", 0.3087, 0.5653, 0.1497], ["Se", "1a", 0.3971, 0.8675, 0.696], ["Se", "1a", 0.5681, 0.1563, 0.2666], ["Se", "1a", 0.7277, 0.4254, 0.895], ["Se", "1a", 0.8834, 0.7137, 0.3986]], "relaxed_in": "r²SCAN", "starting_structure": "a guess, made by putting other elements into another crystal's structure, and relaxing or resizing it with learned potentials"}, "ground_state": {"method": "r²SCAN", "program": "dft", "energy_above_hull_meV_per_atom": 10, "magnetic_order": "none"}, "notes_on_the_results": {"notes": ["By Löwdin's projections, B1's p orbital along the axis of Vzz holds 0.81 electrons, and the two across it 0.77 each on average; B2's p orbital along the axis of Vzz holds 0.75 electrons, and the two across it 0.79 each on average. These counts move charge from anions to cations, so they compare only between sites with like neighbours, and to about 0.03 electron. In our tests an imbalance of under 0.2 electron followed the gradient poorly.", "Where the asymmetry is near 1, Vzz's sign and axis say little."]}, "run_times": {"this_property": ["r²SCAN single point with electric field gradients (10 atoms, 180 k-points): 12 s on 16 vCPUs (AMD EPYC).", "r²SCAN single point (10 atoms, 180 k-points): 15 s on 16 vCPUs (AMD EPYC).", "Together these used 7.2 vCPU-minutes."]}}